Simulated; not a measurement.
{"material": "P4/mmm TiAl(110) on I4/mcm Ni₂B(101)", "family": "joints between two conductors", "design": {"substrate": "Ni2B", "film": "TiAl", "fit": 1}, "method": "One abrupt interface between two stoichiometric slabs in vacuum, at 0 K, with the film strained to the substrate. Indices are on the axes of each space group's standard setting. Each crystal was relaxed beforehand in r²SCAN+rVV10 in VASP. The learned potential PET-MAD ranked its faces and endings, and with D3 chose the arrangement, and but for magnetic metals and some other magnets set the film's thinning and inner displacements and each slab's far face, which DFT holds as they are. r²SCAN+rVV10 in our DFT code (PAW, 480 eV, dipole correction) relaxed up to 6 Å on each side of the interface, and the same atoms of each slab alone, for up to three pairs of endings. The values are those of the pair with the highest work of separation less the cost of its two cuts, which is the potential's less what the bare slabs gain in DFT.", "check_against_measurements": {"summary": "The works were compared with published values for 30 pairs. The 6 pairs of solid elements, whose values rest on estimated surface energies, were 0.27 J/m² off (root mean square), but the 24 of a metal on a carbide, nitride or boride, mostly measured as liquid drops and then raised by 28% (the median by which the solid metals' calculated surface energies exceed their liquids' measured surface tensions), were 1.3 J/m² too high on average, and their differences hardly beat predicting none (1.15 against 1.26 J/m²). The work functions of 41 faces, nearly all of elements, were 0.31 eV off, and 0.11 eV too low on average. Works between other compounds, and the distance, are unchecked. About a fifth of the library was added after this comparison: most of its magnets, ordered alloys and semimetals, every crystal of over 24 atoms, and those with Pr, Nd or a noble gas.", "properties": {"work of separation": {"bar": "missed, with an error in a change of 1.18 J/m², against a bar of 0.45 and 1.44 for predicting no change", "least_change_taken_as_resolved": "1.45 J/m²"}, "contact potential": {"bar": "missed, with an error in a change of 0.41 eV, against a bar of 0.30 and 0.82 for predicting no change", "least_change_taken_as_resolved": "0.45 eV"}}}, "warnings": ["Nothing tests whether the two crystals would react, or whether this interface could be grown. Other faces, endings or oxygen contents can give very different values."], "substrate": {"formula": "Ni2B", "space_group": "I4/mcm", "lattice_lengths_A": [4.922, 4.922, 4.195], "face": "(101)", "cells_in_the_ending": 1, "outer_planes_before_relaxing": "NiB, Ni at 0.5 Å, NiB at 1.7 Å, Ni at 2.1 Å", "bare_work_function_eV": 4.98}, "film": {"formula": "TiAl", "space_group": "P4/mmm", "lattice_lengths_A": [2.806, 2.806, 4.061], "face": "(110)", "cells_in_the_ending": 1, "outer_planes_before_relaxing": "TiAl, TiAl at 2.0 Å", "note": "The lattice lengths are the unstrained crystal's, and the bare levels the strained film's.", "bare_work_function_eV": 4.2}, "fit": "4 cells of TiAl(110) on 4 of Ni₂B(101), with [001] along [1-1-1], in 63.7 Å² and 132 atoms; the film is strained by +0.5% and −1.7% in the plane and +0.7% along its normal", "values": {"work_of_separation_J_per_m2": 4.22, "shortest_distance_across_A": 2.22, "contact_potential_eV": -0.78}, "standard_errors": {}, "definitions": {"work_of_separation_J_per_m2": "The energy to part the interface into two relaxed slabs, with the film still strained.", "shortest_distance_across_A": "The shortest distance between an atom of the substrate and one of the film.", "contact_potential_eV": "The film's work function less the substrate's, on the bare faces that join."}, "search": ["the learned potential PET-MAD, with D3's dispersion, relaxed 32 placings, and has a work of separation of 4.49 J/m² for this one", "Ni₂B ends, before relaxing and in one cell of its face, in NiB, Ni at 0.5 Å, NiB at 1.7 Å, Ni at 2.1 Å", "TiAl ends, before relaxing and in one cell of its face, in TiAl, TiAl at 2.0 Å", "TiAl's (110) is (100) on the fcc-like axes that are often used for it"], "other_endings": [], "bonding": "shortest distance across 2.22 Å (Al–B, the film's atom first); contacts within 1.17 times their covalent radii and 0.7 Å of both atoms' shortest: Al–B 3.1 per nm² at 2.22–2.36 Å, Al–Ni 12.6 per nm² at 2.25–2.67 Å, Ti–B 4.7 per nm² at 2.32–2.74 Å, Ti–Ni 18.8 per nm² at 2.35–3.03 Å", "structure": {"cell_A": [[4.064, 0.0, 0.0], [0.266, 15.668, 0.0], [0.0, 0.0, 35.84]], "symbols": "Ni B Ni Ni B Ni Ni B Ni Ni B Ni Ni B Ni Ni B Ni Ni B Ni Ni B Ni Ni B Ni Ni B Ni Ni B Ni Ni B Ni Ni B Ni Ni B Ni Ni B Ni Ni B Ni Ni B Ni Ni B Ni Ni B Ni Ni B Ni Ni B Ni Ni B Ni Ni B Ni Ni B Ni Ni B Ni Ni B Ni Ni B Ni Ni B Ni Ti Al Ti Al Ti Al Ti Al Ti Al Ti Al Ti Al Ti Al Ti Al Ti Al Ti Al Ti Al Ti Al Ti Al Ti Al Ti Al Ti Al Ti Al Ti Al Ti Al Ti Al Ti Al Ti Al Ti Al", "substrate_atoms": 84, "positions_from_the_learned_potential_A": [[1.99, 3.55, 7.1], [1.9, 1.46, 7.34], [3.97, 1.91, 7.49], [2.86, 0.1, 8.57], [0.81, 0.63, 8.83], [1.85, 2.43, 9.16], [3.85, 1.89, 10.21], [0.81, 3.71, 10.45], [1.77, 0.29, 10.71], [1.76, 2.38, 11.79], [3.79, 2.88, 12.05], [3.73, 0.79, 12.31], [1.7, 0.26, 13.37], [2.75, 2.07, 13.67], [0.74, 2.59, 13.93], [3.74, 0.74, 14.94], [1.71, 1.23, 15.28], [2.81, 3.03, 15.58], [0.82, 2.45, 16.82], [0.7, 0.35, 16.73], [2.77, 0.89, 17.1], [3.07, 7.47, 7.1], [2.98, 5.38, 7.34], [0.99, 5.82, 7.49], [3.94, 4.02, 8.57], [1.9, 4.55, 8.83], [2.94, 6.35, 9.16], [0.87, 5.8, 10.21], [1.9, 7.63, 10.45], [2.85, 4.21, 10.71], [2.84, 6.3, 11.79], [0.81, 6.8, 12.05], [0.75, 4.71, 12.31], [2.77, 4.15, 13.42], [3.78, 5.96, 13.69], [1.75, 6.46, 13.92], [0.66, 4.65, 15.03], [2.69, 5.14, 15.33], [3.69, 6.95, 15.57], [1.67, 6.42, 16.81], [1.71, 4.29, 16.73], [3.67, 4.88, 17.23], [4.16, 11.39, 7.1], [4.07, 9.29, 7.34], [2.08, 9.74, 7.49], [0.96, 7.93, 8.57], [2.98, 8.46, 8.83], [4.02, 10.27, 9.16], [1.95, 9.72, 10.21], [2.98, 11.55, 10.45], [3.93, 8.13, 10.71], [3.92, 10.21, 11.79], [1.89, 10.72, 12.05], [1.84, 8.62, 12.31], [3.82, 8.04, 13.4], [0.76, 9.88, 13.65], [2.79, 10.37, 13.9], [1.64, 8.55, 14.96], [3.63, 9.05, 15.27], [0.64, 10.86, 15.53], [2.61, 10.29, 16.68], [2.55, 8.26, 16.76], [0.48, 8.79, 17.06], [1.17, 15.3, 7.1], [1.09, 13.21, 7.34], [3.16, 13.66, 7.49], [2.04, 11.85, 8.57], [4.06, 12.38, 8.83], [1.04, 14.18, 9.16], [3.04, 13.64, 10.21], [4.06, 15.46, 10.45], [0.95, 12.04, 10.71], [0.94, 14.13, 11.79], [2.97, 14.63, 12.05], [2.92, 12.54, 12.31], [0.85, 11.96, 13.38], [1.89, 13.82, 13.6], [3.94, 14.32, 13.87], [2.81, 12.47, 14.89], [0.8, 12.95, 15.2], [1.92, 14.8, 15.45], [3.92, 14.27, 16.43], [3.74, 12.26, 16.68], [1.75, 12.66, 17.01], [3.59, 4.96, 28.74], [1.59, 6.92, 28.73], [3.56, 3.0, 26.76], [1.56, 4.96, 26.79], [3.6, 4.96, 24.78], [1.53, 3.0, 24.78], [3.54, 3.02, 22.77], [1.55, 4.96, 22.73], [3.56, 4.95, 20.7], [1.44, 2.98, 20.73], [3.26, 2.86, 18.6], [1.54, 5.01, 18.82], [3.66, 8.87, 28.74], [1.66, 10.83, 28.73], [3.63, 6.92, 26.76], [1.63, 8.87, 26.79], [3.66, 8.87, 24.78], [1.6, 6.92, 24.78], [3.64, 6.9, 22.77], [1.66, 8.84, 22.79], [3.74, 8.9, 20.8], [1.63, 6.95, 20.72], [3.7, 7.01, 18.57], [1.86, 9.03, 18.89], [3.72, 12.79, 28.74], [1.73, 14.75, 28.73], [3.69, 10.83, 26.76], [1.7, 12.79, 26.79], [3.73, 12.79, 24.78], [1.66, 10.83, 24.78], [3.72, 10.8, 22.87], [1.71, 12.79, 22.85], [3.76, 12.78, 20.99], [1.72, 10.8, 20.88], [3.89, 11.0, 18.64], [1.75, 12.78, 19.24], [3.52, 1.04, 28.74], [1.53, 3.0, 28.73], [3.76, 14.75, 26.76], [1.5, 1.04, 26.79], [3.53, 1.04, 24.78], [1.73, 14.75, 24.78], [3.75, 14.78, 22.86], [1.46, 1.07, 22.79], [3.43, 1.03, 20.81], [1.69, 14.77, 20.87], [3.7, 14.55, 18.75], [1.26, 0.94, 18.89]], "relaxed_positions_A": [[1.99, 3.55, 7.1], [1.9, 1.46, 7.34], [3.97, 1.91, 7.49], [2.86, 0.1, 8.57], [0.81, 0.63, 8.83], [1.85, 2.43, 9.16], [3.85, 1.89, 10.21], [0.81, 3.71, 10.45], [1.77, 0.29, 10.71], [1.76, 2.38, 11.79], [3.79, 2.88, 12.05], [3.73, 0.79, 12.31], [1.69, 0.25, 13.39], [2.75, 2.07, 13.66], [0.73, 2.58, 13.93], [3.73, 0.74, 14.97], [1.69, 1.23, 15.26], [2.79, 3.03, 15.56], [0.78, 2.47, 16.79], [0.64, 0.35, 16.78], [2.71, 0.88, 17.08], [3.07, 7.47, 7.1], [2.98, 5.38, 7.34], [0.99, 5.82, 7.49], [3.94, 4.02, 8.57], [1.9, 4.55, 8.83], [2.94, 6.35, 9.16], [0.87, 5.8, 10.21], [1.9, 7.63, 10.45], [2.85, 4.21, 10.71], [2.84, 6.3, 11.79], [0.81, 6.8, 12.05], [0.75, 4.71, 12.31], [2.77, 4.14, 13.42], [3.78, 5.96, 13.68], [1.75, 6.44, 13.93], [0.66, 4.64, 15.05], [2.7, 5.14, 15.33], [3.71, 6.94, 15.56], [1.69, 6.43, 16.82], [1.7, 4.29, 16.73], [3.66, 4.86, 17.26], [4.16, 11.39, 7.1], [4.07, 9.29, 7.34], [2.08, 9.74, 7.49], [0.96, 7.93, 8.57], [2.98, 8.46, 8.83], [4.02, 10.27, 9.16], [1.95, 9.72, 10.21], [2.98, 11.55, 10.45], [3.93, 8.13, 10.71], [3.92, 10.21, 11.79], [1.89, 10.72, 12.05], [1.84, 8.62, 12.31], [3.82, 8.03, 13.39], [0.77, 9.88, 13.64], [2.8, 10.37, 13.9], [1.67, 8.54, 14.95], [3.67, 9.05, 15.24], [0.67, 10.86, 15.51], [2.65, 10.28, 16.69], [2.58, 8.25, 16.74], [0.52, 8.78, 17.05], [1.17, 15.3, 7.1], [1.09, 13.21, 7.34], [3.16, 13.66, 7.49], [2.04, 11.85, 8.57], [4.06, 12.38, 8.83], [1.04, 14.18, 9.16], [3.04, 13.64, 10.21], [4.06, 15.46, 10.45], [0.95, 12.04, 10.71], [0.94, 14.13, 11.79], [2.97, 14.63, 12.05], [2.92, 12.54, 12.31], [0.85, 11.97, 13.37], [1.89, 13.82, 13.61], [3.94, 14.32, 13.89], [2.81, 12.48, 14.89], [0.79, 12.96, 15.2], [1.89, 14.8, 15.49], [3.89, 14.23, 16.51], [3.75, 12.22, 16.67], [1.75, 12.62, 17.01], [3.6, 4.98, 28.8], [1.6, 6.94, 28.78], [3.57, 3.03, 26.81], [1.57, 4.99, 26.84], [3.61, 4.99, 24.83], [1.54, 3.03, 24.83], [3.55, 3.06, 22.83], [1.57, 5.0, 22.77], [3.58, 4.98, 20.72], [1.47, 3.01, 20.77], [3.32, 2.84, 18.64], [1.56, 5.02, 18.82], [3.67, 8.9, 28.8], [1.67, 10.86, 28.78], [3.64, 6.95, 26.81], [1.64, 8.9, 26.84], [3.67, 8.9, 24.83], [1.61, 6.95, 24.83], [3.65, 6.92, 22.82], [1.66, 8.87, 22.82], [3.74, 8.93, 20.83], [1.64, 6.98, 20.75], [3.71, 7.06, 18.59], [1.84, 9.06, 18.91], [3.73, 12.82, 28.8], [1.74, 14.78, 28.78], [3.7, 10.86, 26.81], [1.7, 12.82, 26.84], [3.74, 12.82, 24.83], [1.67, 10.86, 24.83], [3.72, 10.83, 22.91], [1.71, 12.82, 22.89], [3.77, 12.81, 21.02], [1.72, 10.85, 20.9], [3.88, 11.03, 18.67], [1.75, 12.83, 19.25], [3.53, 1.07, 28.8], [1.54, 3.03, 28.78], [3.77, 14.78, 26.81], [1.5, 1.07, 26.84], [3.54, 1.07, 24.83], [1.74, 14.78, 24.83], [3.76, 14.81, 22.91], [1.48, 1.1, 22.84], [3.47, 1.07, 20.89], [1.71, 14.8, 20.91], [3.72, 14.67, 18.81], [1.32, 0.98, 18.94]], "largest_force_eV_per_A": 0.035}, "run_times": ["structure search with the learned potential PET-MAD and D3 (132 atoms): 211 s on 16 vCPUs (AMD EPYC).", "r²SCAN+rVV10 relaxation of a slab in our DFT code, 3 runs (48 to 132 atoms): 42 to 452 s each on 16 vCPUs (Intel Xeon).", "r²SCAN+rVV10 single point of a slab in our DFT code, 3 runs (48 to 132 atoms): 21 to 250 s each on 16 vCPUs (AMD EPYC, Intel Xeon)."]}